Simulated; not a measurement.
{"formula": "InGaN2", "space_group": "I-42d", "property": "point defect", "of": {"defect": "Sn on In's site"}, "method": {"name": "r²SCAN supercell at one k-point, searched from several starting structures in PBEsol, corrected for its size, and set against HSE06's band edges", "program": "VASP 6.6.1, with our DFT code for the band edges and the permittivity, and pydefect 0.10.1 for the correction", "known_error": "Twenty donors' levels were 0.15 eV from measured ones on average, but the seven deeper than 0.1 eV were 0.4 off and the worst 1.4; formation energies were 0.5 eV off for Schottky and Frenkel pairs, nearly all in halides, and a like calculation of neutral oxygen vacancies was 0.8 eV off."}, "notes": ["Charges from +1 to −1 were calculated, in a supercell of 64 atoms whose images lie 9.5 Å apart. There, at one mean-value k-point, away from Γ, VASP relaxed nine defect structures with PBEsol, and then, with r²SCAN, the best at each charge that the defect held. A relaxation stops, often at its first step in the second functional, once it is predicted to gain under 4 meV more in the first or 8 meV in the second, and that gain is counted. One that runs out of steps may have up to 50 meV left. The size correction (after Kumagai and Oba) uses a static permittivity of 12.0 to 12.3 by axis.", "Only the nearest neighbours are listed, so longer bonds may be left out."], "caution": "Some of these results are doubtful; see the notes after them.", "structure": {"cell": {"a": 4.771, "c": 9.364}, "sites": [["In", "4a", 0, 0, 0], ["Ga", "4b", 0, 0, 0.5], ["N", "8d", 0.2863, 0.25, 0.125]], "relaxed_in": "r²SCAN", "starting_structure": "a calculated one from the Alexandria database"}, "values": {"host_band_gap_eV": 1.5, "stable_charges": [1, 0], "transition_levels": [{"charges": "+1/0", "above_valence_band_eV": 1.49, "below_conduction_band_eV": 0.01, "kind": "shallow donor"}], "formation_energy_with_fermi_level_at_valence_band_top_eV": {"+1": -1.38, "0": 0.11}, "formation_energy_with_fermi_level_in_mid_gap_eV": -0.63, "growth_for_these_energies": {"chemical_potentials_from_elements_at_0_K_eV": {"Sn": 0.0, "In": 0.0}, "in_equilibrium_with": ["the phases into which the crystal would decompose, in its place", "elemental In", "elemental Sn", "solid InN from the Materials Project"]}}, "ground_state": {"method": "r²SCAN", "program": "our DFT code", "energy_above_hull_meV_per_atom": 33, "magnetic_order": "none"}, "notes_on_the_results": {"notes": ["Aligned by the mean electrostatic potential, HSE06's valence-band top lies 0.52 eV below r²SCAN's, and its conduction-band bottom 0.20 eV above r²SCAN's, whose gap is 0.78 eV with the supercell's settings. Unless it is said below, a deep level stays put while those edges move, so its depth changes by that edge's shift.", "The level (+1/0) is shallow: no deeper state of its electron was found by a search that began in PBEsol, and a hydrogen-like model with a calculated band mass of 0.11 free-electron masses binds it by roughly 0.01 eV.", "At a charge of +1, it has 4 N at 2.09 Å, where In had 4 N at 2.16 Å.", "By these energies the crystal can't form from N₂ at 1000 K and 1 bar (−1.03 eV for N), so, of the growths that its competing phases allow, the one that needs the least of that gas is taken, whether or not it is the best. These energies put the crystal 33 meV per atom above its competing phases of other formulas, so it is taken as level with them, which narrows the chemical potentials' range or fixes them.", "At a charge of −1 the extra electrons spread widely from each of the search's usual starting structures that settled in PBEsol, whose conduction band lies too low. So three distorted starting structures were relaxed again at a k-point where that band lies 1.04 eV higher. None gave a settled structure with those electrons localised in the gap. A DX centre isn't ruled out.", "With the Fermi level less than 1.38 eV above the valence-band top its energy is below zero, so it would form until it had pushed the Fermi level back.", "The remaining notes are on the crystal's structure and ground state.", "At its size, the gap in r²SCAN is typically 20 to 40% too narrow, by our tests, and can be under half the real one."]}, "run_times": {"this_property": ["Our DFT code, r²SCAN single point (8 atoms, 5×5×5 k-mesh): 7 s on 4 vCPUs (AMD EPYC).", "Our DFT code, HSE06 single point (8 atoms, 147 k-points): 8.5 min on 16 vCPUs (AMD EPYC).", "Our DFT code, r²SCAN single point with band energies (8 atoms, 6×6×6 k-mesh, bands at 4 k-points): 8 s on 4 vCPUs (AMD EPYC).", "Our DFT code, r²SCAN DFPT Γ-point phonons, permittivity and Born charges with their ground state (8 atoms, 400 k-points, further k-points of its own for the field's response): 30 s on 16 vCPUs (AMD EPYC).", "pydefect, finite-size charge corrections, 8 runs: 2 to 3 s each on 4 vCPUs (AMD EPYC), summing to 19 s.", "Its runs, timed or not, include those on the perfect crystal, and any on an element, but not those behind its hull of competing phases."]}}